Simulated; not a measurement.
{"formula": "K2Te3", "space_group": "Pnma", "property": "point defect", "of": {"defect": "Sb on Te's site", "site": ["Te", "4c", 0.3767, 0.25, 0.1882]}, "method": {"name": "HSE06 supercell at one k-point, with the atoms held where r²SCAN+rVV10 left them after a search in PBEsol, and corrected for its size", "program": "VASP 6.6.1, with our DFT code for the band gap and the permittivities, our DFT code for the search for higher spins, and pydefect 0.10.1 for the correction"}, "notes": ["Only the nearest neighbours are listed, so longer bonds may be left out.", "The remaining notes are on the crystal's structure and ground state.", "Without spin–orbit coupling, a narrow gap in r²SCAN+rVV10 of a compound of Sb, Te, Hg or Tl can be too wide as well as too narrow."], "caution": "The crystal's structure or ground state is in some doubt; see the notes after the results.", "structure": {"cell": {"a": 15.983, "b": 10.077, "c": 4.569}, "sites": [["K", "8d", 0.1232, 0.0296, 0.2199], ["Te", "4c", 0.0169, 0.25, 0.696], ["Te", "4c", 0.2392, 0.25, 0.7915], ["Te", "4c", 0.3767, 0.25, 0.1882]], "relaxed_in": "r²SCAN+rVV10", "starting_structure": "a measured one from the Crystallography Open Database"}, "values": {"host_band_gap_eV": 1.26, "stable_charges": null, "transition_levels": [{"charges": "0/-1", "above_valence_band_eV": 0.91, "below_conduction_band_eV": 0.35}]}, "ground_state": {"method": "r²SCAN+rVV10", "program": "our DFT code", "energy_above_hull_meV_per_atom": 0, "magnetic_order": "none"}, "notes_on_the_results": {"notes": ["Charges from +1 to −1 were calculated, in a supercell of 60 atoms whose images lie 10.1 Å apart. There, at one mean-value k-point, away from Γ, VASP relaxed ten defect structures with PBEsol, and then, with r²SCAN+rVV10, the best at each charge that the defect held. A relaxation stops, often at its first step in the second functional, once it is predicted to gain under 4 meV more in the first or 8 meV in the second, and that gain is counted. One that runs out of steps may have up to 50 meV left. The size correction (after Kumagai and Oba) uses a static permittivity of 5 to 20 by axis. Of three sites it is on the one that is lowest at a charge of −1, by 0.45 and 0.46 eV in PBEsol. Its other charges were started only there, and on another site its levels may differ.", "VASP then ran HSE06 on three of the defect's structures and on the perfect cell, with the atoms held. Those are the states that were stable in r²SCAN or might become so, and the hybrid hasn't tested any other charge. The valence-band top is the perfect cell's highest level, moved by r²SCAN's step from its k-point to the true top, and the gap of 1.3 eV is HSE06's by our DFT code. These values leave out spin–orbit coupling, which narrows the ground state's gap by 0.02 eV.", "The level (0/−1) lies 0.91 eV above the valence-band top and 0.35 eV below the conduction-band bottom. It isn't known whether the defect can turn positive.", "Counting from the valence-band top, the study from r²SCAN+rVV10's energies, in the same gap, has (+1/0) at 0.17 eV; (0/−1) at 0.93 eV. Not all of that study's levels are settled.", "At a charge of −1, it has 3 Te at 2.92 to 3.54 Å and 2 K at 3.52 Å, where Te had 3 Te at 2.85 to 3.53 Å and 2 K at 3.54 Å. At a charge of 0, with one unpaired electron and 58% of the atoms' spin on one Sb, it has 2 Te at 2.86 Å, where Te had 2 Te at 2.85 Å.", "Where a closed shell's last filled and first empty orbitals lay close in energy and were at least partly localised, our DFT code relaxed it in r²SCAN+rVV10 both without spin and as a triplet. For the charge of +1, where they lay 0.22 eV apart, the triplet puts a hole into the valence band, and so isn't counted as a state of the defect; its total energy is 0.10 eV higher than the closed shell's. With the true, wider gap the defect might hold such a triplet, so the spin at +1 is unsure in r²SCAN+rVV10. For the charge of −1, where they lay 0.50 eV apart, the triplet lies 0.55 eV higher than the closed shell once the spread carriers have moved with the band edges (0.38 eV higher before). Our DFT code then ran HSE06 on both spins, each held at its own structure in r²SCAN+rVV10. In HSE06 the triplet at +1 puts a carrier into a band. At the closed shell's structure instead, the triplet puts a carrier into a band. In HSE06 the triplet at −1 is 0.50 eV higher than the closed shell. At the closed shell's structure instead, the triplet lies 0.89 eV higher than the closed shell. No state with opposed spins and no net moment was sought.", "With two or more holes, this defect may have a lower structure than the search found, since the atoms around it can then bond or move in more ways than were tried. So the values that this is likeliest to change aren't given, and the others are for the structures that were found.", "The remaining notes are on the crystal's structure and ground state.", "Learned potentials relaxed some other structures of this formula and put them higher, and DFT didn't calculate them, so one may still be lower."], "on_the_method": {"known_error": "Only two deep acceptors' levels were checked, which were 0.06 and 0.13 eV deeper than measured."}}, "run_times": {"this_property": ["Our DFT code, r²SCAN single point, 2 runs (20 atoms): 26 s (60 k-points) and 32 s (16 k-points) on 4 vCPUs.", "Our DFT code, r²SCAN single point with band energies, 2 runs (20 atoms, 36 k-points): 34 s (bands at 26 k-points) and 93 s (bands at 73 k-points) on 4 vCPUs (Intel Xeon 6975P-C).", "Our DFT code, HSE06 single point with band energies (20 atoms, 20 k-points, bands at 4 k-points): 6.3 min on 32 vCPUs (Intel Xeon).", "Our DFT code, r²SCAN single point with band energies (20 atoms, 32 k-points, bands at 4 k-points): 49 s on 4 vCPUs (Intel Xeon Platinum 8488C).", "Our DFT code, r²SCAN DFPT Γ-point phonons, permittivity and Born charges with their ground state (20 atoms, 36 k-points, 312-point k-mesh for the density and further k-points of its own for the field's response): 23 s on one H100 GPU.", "pydefect, finite-size charge corrections, 18 runs: 2 to 5 s each on 4 vCPUs (AMD EPYC), summing to 57 s.", "Our DFT code, r²SCAN+rVV10 relaxation of a supercell's atoms, to compare its spins, 4 runs (60 atoms, 1 k-point): from 45 s (2 steps) to 7.9 min (spin-polarised, 10 steps) on 4 vCPUs (Intel Xeon), summing to 12 min.", "Our DFT code, HSE06 single point of a supercell, to compare its spins, 6 runs (60 atoms, 1 k-point): from 3.6 min to 11 min (spin-polarised) on 4 vCPUs (Intel Xeon), summing to 36 min.", "Its runs, timed or not, include those on the perfect crystal, and the semilocal search for the defect's structures."]}}